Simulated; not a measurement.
{"material": "amorphous AlLaO₃ on Ge", "family": "amorphous insulators on silicon, germanium and other cubic channels", "design": {"channel": "Ge", "host": "Al", "guest": "La", "share": 0.5, "nitrogen": 0}, "what": "one periodic stack of amorphous AlLaO₃ and Ge(001), with two interfaces", "formula": "Al26La26Ge88O94", "method": "A stack is periodic, with two abrupt interfaces on Ge(001), and has no native oxide, interlayer, hydrogen or fixed charge. The insulator has just enough extra anions to take the electrons of the faces' cut bonds. The insulator was melted and quenched between the faces by the learned potential PET-MAD, with every mass set to 25 u, under restraints that keep the channel whole, its back bonds free of anions, the anions apart and the film unpolarised. Then r²SCAN relaxed it for up to about eight steps at one k-point, with the channel's inner planes held, and lined up the two sides by the potentials at their atoms. The insulator's edges are medians over 6 cells of the glass alone, which PET-MAD quenched and r²SCAN relaxed. They are from PBE0 with 1/ε∞ of exact exchange, in one snapshot of PET-MAD's zero-point and 300 K vibrations. The channel's edges are HSE06's at r²SCAN's lattice, with the valence edge raised as spin–orbit coupling raises r²SCAN's. The code is our DFT code, but for the channel's lattice and spin–orbit shift and the glass's ε∞, which are VASP's.", "check_against_measurements": {"summary": "This method failed its check, against internal photoemission from one group on 12 channels and photoemission from seven groups on silicon. Between channels, a change in the insulator's conduction edge over the channel's valence edge was 0.68 eV off (root mean square), where 0.5 was allowed and predicting no change gives 0.70. A change of insulator was 0.69 eV off for electrons, against 0.64, and 0.87 for holes, against 0.92. Without silica, both were about twice as far off as predicting no change. Against internal photoemission, the conduction edges of insulators other than silica lay 0.5 eV too low on silicon, on average, and 0.5 eV too high on germanium. Barriers for holes were 0.7 eV too high on average, and Al₂O₃'s and HfO₂'s on silicon 0.9 to 2.3 eV too high. Nine of the alloy channels weren't compared, SiGe among them. The channel's gap, which the barrier for electrons subtracts, is unchecked, as are the density, the permittivity and the bonds.", "properties": {}}, "caveats": ["The potential feels no long-range field, and it sets where the ions near the interface end up, and so the interface's dipole. Melting eight pairs again in r²SCAN moved their mean barriers by up to 0.7 eV, and the standard errors leave that out.", "A stack has a gap if r²SCAN gives it over 0.3 eV at its one k-point. The others are averaged in, and the mean is unsound if they are the majority.", "By our own rule, a cell is partly crystallised if its cations' strongest Bragg peak is over half a perfect crystal's. Glassy ones have 0.15 to 0.4 of it, and some lie between.", "The hybrid's gaps of these glasses can miss those of real films by about 2 eV either way. Silica's is 9.9 eV against a measured 8.9 (Afanas'ev and Stesmans, 2000)."], "against_photoemission": "This very pair wasn't compared. In the check's Al₂O₃ on Ge, the insulator's conduction edge over the channel's valence edge is 0.58 eV above one group's measured value, and the barrier for holes is 0.48 eV above what follows from that group's gap of the insulator. In the check's Hf₂La₂O₇ on Ge, the insulator's conduction edge over the channel's valence edge is 0.71 eV above one group's measured value, and the barrier for holes is 0.65 eV below what follows from that group's gap of the insulator. This design may miss by another amount.", "this_stack": {"electron_barrier_ev": 3.102, "hole_barrier_ev": 2.422, "r2scan_gap_at_one_k_point_ev": 0.639}, "mean_of_all_stacks": {"electron_barrier_ev": 3.098, "hole_barrier_ev": 2.426, "percent_with_a_gap": 100.0}, "partly_crystallised": false, "strongest_bragg_peak_of_the_cations": 0.167, "mean_atom_of_the_channel_faces": {"bonds_to_insulator_anions": 2.0, "bonds_to_insulator_cations": 0.0, "bonds_along_the_face": 0.0, "share_with_under_four_bonds": 0.062}, "largest_force_left_ev_angstrom": 0.209, "quench_ps": 13.8, "structure_from_learned_potential": {"lattice_angstrom": [[11.361, 0.0, 0.0], [0.0, 11.361, 0.0], [0.0, 0.0, 32.684]], "sites_fractional": [["Ge", 0.0389, 0.0029, 0.4341], ["Ge", 0.2319, 0.2211, 0.4315], ["Ge", 0.9909, 0.4683, 0.4338], ["Ge", 0.2818, 0.7631, 0.4484], ["Ge", 0.491, 0.9792, 0.4381], ["Ge", 0.7732, 0.2682, 0.4397], ["Ge", 0.5335, 0.5149, 0.4328], ["Ge", 0.7542, 0.7143, 0.4348], ["Ge", 0.125, 0.3615, 0.3888], ["Ge", 0.3811, 0.116, 0.3916], ["Ge", 0.149, 0.864, 0.391], ["Ge", 0.3788, 0.631, 0.3962], ["Ge", 0.6362, 0.3704, 0.3908], ["Ge", 0.8826, 0.1182, 0.3967], ["Ge", 0.6343, 0.8661, 0.3956], ["Ge", 0.8879, 0.613, 0.3886], ["Ge", 0.9939, 0.244, 0.3476], ["Ge", 0.2536, 0.9995, 0.3468], ["Ge", 0.0062, 0.7529, 0.3486], ["Ge", 0.252, 0.5022, 0.3508], ["Ge", 0.5021, 0.249, 0.3494], ["Ge", 0.7512, 0.0005, 0.3514], ["Ge", 0.5021, 0.7499, 0.3496], ["Ge", 0.7525, 0.4989, 0.3466], ["Ge", 0.125, 0.125, 0.3041], ["Ge", 0.375, 0.375, 0.3041], ["Ge", 0.125, 0.625, 0.3041], ["Ge", 0.375, 0.875, 0.3041], ["Ge", 0.625, 0.125, 0.3041], ["Ge", 0.875, 0.375, 0.3041], ["Ge", 0.625, 0.625, 0.3041], ["Ge", 0.875, 0.875, 0.3041], ["Ge", 0.0, 0.0, 0.2607], ["Ge", 0.25, 0.25, 0.2607], ["Ge", 0.0, 0.5, 0.2607], ["Ge", 0.25, 0.75, 0.2607], ["Ge", 0.5, 0.0, 0.2607], ["Ge", 0.75, 0.25, 0.2607], ["Ge", 0.5, 0.5, 0.2607], ["Ge", 0.75, 0.75, 0.2607], ["Ge", 0.125, 0.375, 0.2172], ["Ge", 0.375, 0.125, 0.2172], ["Ge", 0.125, 0.875, 0.2172], ["Ge", 0.375, 0.625, 0.2172], ["Ge", 0.625, 0.375, 0.2172], ["Ge", 0.875, 0.125, 0.2172], ["Ge", 0.625, 0.875, 0.2172], ["Ge", 0.875, 0.625, 0.2172], ["Ge", 0.0, 0.25, 0.1738], ["Ge", 0.25, 0.0, 0.1738], ["Ge", 0.0, 0.75, 0.1738], ["Ge", 0.25, 0.5, 0.1738], ["Ge", 0.5, 0.25, 0.1738], ["Ge", 0.75, 0.0, 0.1738], ["Ge", 0.5, 0.75, 0.1738], ["Ge", 0.75, 0.5, 0.1738], ["Ge", 0.125, 0.125, 0.1303], ["Ge", 0.375, 0.375, 0.1303], ["Ge", 0.125, 0.625, 0.1303], ["Ge", 0.375, 0.875, 0.1303], ["Ge", 0.625, 0.125, 0.1303], ["Ge", 0.875, 0.375, 0.1303], ["Ge", 0.625, 0.625, 0.1303], ["Ge", 0.875, 0.875, 0.1303], ["Ge", 0.0049, 0.998, 0.0854], ["Ge", 0.2495, 0.2504, 0.0878], ["Ge", 0.0018, 0.499, 0.0866], ["Ge", 0.2458, 0.7541, 0.0844], ["Ge", 0.4945, 0.0062, 0.0867], ["Ge", 0.7509, 0.2496, 0.0852], ["Ge", 0.5018, 0.4991, 0.0871], ["Ge", 0.7496, 0.7513, 0.0891], ["Ge", 0.126, 0.3712, 0.0442], ["Ge", 0.3711, 0.1319, 0.0424], ["Ge", 0.13, 0.8835, 0.0366], ["Ge", 0.3744, 0.6228, 0.0447], ["Ge", 0.6256, 0.377, 0.0419], ["Ge", 0.8808, 0.1247, 0.043], ["Ge", 0.6292, 0.8834, 0.0484], ["Ge", 0.8757, 0.6288, 0.0465], ["Ge", 0.0205, 0.2326, 0.9994], ["Ge", 0.2406, 0.0355, 0.9922], ["Ge", 0.9672, 0.7749, 0.0022], ["Ge", 0.2665, 0.4796, 0.0025], ["Ge", 0.4777, 0.2751, 0.9993], ["Ge", 0.7626, 0.9881, 0.0027], ["Ge", 0.5228, 0.7402, 0.0089], ["Ge", 0.741, 0.5215, 0.002], ["O", 0.7, 0.0499, 0.9593], ["O", 0.7298, 0.2859, 0.5887], ["O", 0.1091, 0.6979, 0.5581], ["O", 0.4214, 0.706, 0.5972], ["O", 0.2054, 0.1033, 0.622], ["O", 0.8721, 0.3833, 0.4572], ["Al", 0.1767, 0.4198, 0.7042], ["Al", 0.1736, 0.0862, 0.5686], ["La", 0.6782, 0.1554, 0.8188], ["O", 0.532, 0.2275, 0.9519], ["O", 0.4099, 0.9684, 0.7878], ["O", 0.0664, 0.5383, 0.473], ["O", 0.8277, 0.7308, 0.4823], ["Al", 0.4805, 0.6925, 0.5482], ["O", 0.7876, 0.024, 0.5225], ["La", 0.0127, 0.4964, 0.9283], ["O", 0.2874, 0.3003, 0.4709], ["Al", 0.3979, 0.5171, 0.8678], ["O", 0.1345, 0.8977, 0.9196], ["Al", 0.1984, 0.5985, 0.7712], ["O", 0.403, 0.5592, 0.8168], ["O", 0.537, 0.1363, 0.8697], ["Al", 0.1782, 0.3949, 0.8425], ["O", 0.891, 0.3494, 0.794], ["O", 0.1282, 0.1379, 0.9762], ["La", 0.5349, 0.9786, 0.9153], ["O", 0.1345, 0.5259, 0.8148], ["O", 0.0078, 0.7505, 0.8107], ["La", 0.7386, 0.8161, 0.5405], ["O", 0.2627, 0.4871, 0.7415], ["La", 0.4018, 0.9662, 0.5429], ["O", 0.9427, 0.8838, 0.5644], ["O", 0.3032, 0.719, 0.6654], ["O", 0.7859, 0.4954, 0.9512], ["O", 0.8562, 0.8729, 0.9845], ["O", 0.4258, 0.6389, 0.8985], ["Al", 0.3205, 0.0327, 0.6483], ["O", 0.9159, 0.3577, 0.6452], ["Al", 0.7286, 0.134, 0.704], ["O", 0.3281, 0.0111, 0.949], ["La", 0.3796, 0.2518, 0.8965], ["O", 0.825, 0.0559, 0.6043], ["Al", 0.975, 0.4656, 0.6763], ["O", 0.2786, 0.3059, 0.8166], ["Al", 0.9703, 0.2704, 0.7561], ["O", 0.8275, 0.9944, 0.8121], ["La", 0.6722, 0.4252, 0.5333], ["O", 0.0701, 0.8071, 0.6324], ["O", 0.4992, 0.3824, 0.5556], ["La", 0.7802, 0.7686, 0.8244], ["La", 0.9261, 0.9934, 0.7467], ["Al", 0.3658, 0.2529, 0.6937], ["O", 0.3917, 0.9303, 0.6175], ["O", 0.0016, 0.9237, 0.4769], ["O", 0.6877, 0.3956, 0.6748], ["O", 0.639, 0.1547, 0.7482], ["O", 0.5126, 0.4425, 0.4787], ["La", 0.2479, 0.1054, 0.7911], ["O", 0.8766, 0.5627, 0.6973], ["O", 0.6178, 0.8024, 0.7775], ["Al", 0.085, 0.8362, 0.5804], ["Al", 0.4246, 0.7919, 0.6429], ["O", 0.25, 0.1178, 0.8729], ["O", 0.6184, 0.8302, 0.8761], ["Al", 0.6448, 0.4456, 0.8479], ["O", 0.1926, 0.5544, 0.9632], ["O", 0.6259, 0.6287, 0.9907], ["Al", 0.7701, 0.3801, 0.6289], ["O", 0.2161, 0.2817, 0.6853], ["La", 0.9609, 0.0406, 0.8618], ["La", 0.041, 0.7318, 0.4944], ["La", 0.2305, 0.6061, 0.6098], ["O", 0.8167, 0.6261, 0.7702], ["Al", 0.9058, 0.0362, 0.5579], ["Al", 0.0233, 0.7945, 0.909], ["La", 0.2892, 0.7411, 0.9332], ["O", 0.1178, 0.9276, 0.7589], ["O", 0.6674, 0.5975, 0.85], ["O", 0.6176, 0.6227, 0.5563], ["Al", 0.2366, 0.969, 0.885], ["O", 0.3776, 0.8894, 0.4614], ["O", 0.2962, 0.9779, 0.6972], ["La", 0.3279, 0.4484, 0.5137], ["O", 0.8639, 0.203, 0.7227], ["Al", 0.6948, 0.1425, 0.6046], ["La", 0.7528, 0.4345, 0.7441], ["La", 0.4475, 0.786, 0.8188], ["La", 0.3981, 0.2756, 0.5984], ["O", 0.7693, 0.3718, 0.8692], ["Al", 0.5567, 0.478, 0.6798], ["O", 0.4336, 0.3864, 0.6791], ["O", 0.2715, 0.4244, 0.5836], ["O", 0.575, 0.5305, 0.7312], ["O", 0.5915, 0.1048, 0.564], ["O", 0.386, 0.2081, 0.7442], ["La", 0.6646, 0.733, 0.7139], ["O", 0.9498, 0.3052, 0.9587], ["O", 0.7382, 0.7642, 0.6114], ["O", 0.1876, 0.9342, 0.5584], ["O", 0.252, 0.7351, 0.7896], ["O", 0.1188, 0.5052, 0.6637], ["O", 0.4871, 0.7963, 0.96], ["La", 0.4331, 0.4027, 0.7719], ["O", 0.046, 0.159, 0.7806], ["O", 0.9009, 0.7984, 0.715], ["Al", 0.0442, 0.6296, 0.8406], ["O", 0.5176, 0.4185, 0.8785], ["O", 0.6267, 0.3691, 0.8018], ["La", 0.1589, 0.8251, 0.6966], ["O", 0.5427, 0.8291, 0.5333], ["O", 0.6684, 0.1569, 0.6564], ["O", 0.1324, 0.1172, 0.4534], ["O", 0.0065, 0.0152, 0.6796], ["O", 0.9944, 0.7086, 0.9541], ["O", 0.5199, 0.8338, 0.6839], ["O", 0.7058, 0.2364, 0.4878], ["O", 0.4184, 0.1474, 0.66], ["O", 0.3668, 0.6435, 0.5178], ["La", 0.6258, 0.6607, 0.9141], ["O", 0.1551, 0.9376, 0.8388], ["La", 0.8703, 0.8854, 0.6465], ["Al", 0.1359, 0.8343, 0.7998], ["O", 0.3609, 0.8751, 0.8828], ["O", 0.3059, 0.1477, 0.5508], ["Al", 0.9057, 0.4023, 0.8439], ["O", 0.5467, 0.0421, 0.4837], ["O", 0.0849, 0.6471, 0.7387], ["O", 0.9062, 0.8526, 0.8826], ["O", 0.3654, 0.3746, 0.9787], ["O", 0.2705, 0.4393, 0.8838], ["O", 0.7657, 0.5091, 0.6004], ["Al", 0.9325, 0.6607, 0.7358], ["Al", 0.6594, 0.1065, 0.5141], ["O", 0.0412, 0.3547, 0.8663], ["O", 0.8036, 0.1416, 0.8814], ["O", 0.7503, 0.9781, 0.7048], ["O", 0.1083, 0.6759, 0.8872], ["Al", 0.6705, 0.6254, 0.6084], ["O", 0.9233, 0.5523, 0.8597], ["O", 0.5825, 0.6059, 0.6519], ["La", 0.0347, 0.1846, 0.649], ["La", 0.4926, 0.0069, 0.7251], ["La", 0.7446, 0.256, 0.9307], ["O", 0.6418, 0.6175, 0.4521], ["O", 0.0264, 0.1283, 0.5674], ["O", 0.029, 0.3787, 0.7218]]}, "structure_after_r2scan": {"lattice_angstrom": [[11.361, 0.0, 0.0], [0.0, 11.361, 0.0], [0.0, 0.0, 32.684]], "sites_fractional": [["Ge", 0.0425, 0.0026, 0.4324], ["Ge", 0.2294, 0.2244, 0.4285], ["Ge", 0.9938, 0.4749, 0.4323], ["Ge", 0.2916, 0.7568, 0.4702], ["Ge", 0.485, 0.9806, 0.4374], ["Ge", 0.7719, 0.2793, 0.4392], ["Ge", 0.5197, 0.5189, 0.4322], ["Ge", 0.7416, 0.7203, 0.4343], ["Ge", 0.1221, 0.364, 0.387], ["Ge", 0.3782, 0.1158, 0.391], ["Ge", 0.1498, 0.8569, 0.3885], ["Ge", 0.3579, 0.6422, 0.3952], ["Ge", 0.6291, 0.3735, 0.3893], ["Ge", 0.8796, 0.1205, 0.3952], ["Ge", 0.6264, 0.8682, 0.395], ["Ge", 0.8841, 0.62, 0.3899], ["Ge", 0.9925, 0.2443, 0.3467], ["Ge", 0.2519, 0.998, 0.3463], ["Ge", 0.0039, 0.7526, 0.3472], ["Ge", 0.2505, 0.5018, 0.3491], ["Ge", 0.4997, 0.247, 0.3483], ["Ge", 0.7489, 0.9993, 0.3506], ["Ge", 0.4972, 0.7479, 0.3495], ["Ge", 0.7524, 0.5007, 0.3471], ["Ge", 0.125, 0.125, 0.3041], ["Ge", 0.375, 0.375, 0.3041], ["Ge", 0.125, 0.625, 0.3041], ["Ge", 0.375, 0.875, 0.3041], ["Ge", 0.625, 0.125, 0.3041], ["Ge", 0.875, 0.375, 0.3041], ["Ge", 0.625, 0.625, 0.3041], ["Ge", 0.875, 0.875, 0.3041], ["Ge", 0.0, 0.0, 0.2607], ["Ge", 0.25, 0.25, 0.2607], ["Ge", 0.0, 0.5, 0.2607], ["Ge", 0.25, 0.75, 0.2607], ["Ge", 0.5, 0.0, 0.2607], ["Ge", 0.75, 0.25, 0.2607], ["Ge", 0.5, 0.5, 0.2607], ["Ge", 0.75, 0.75, 0.2607], ["Ge", 0.125, 0.375, 0.2172], ["Ge", 0.375, 0.125, 0.2172], ["Ge", 0.125, 0.875, 0.2172], ["Ge", 0.375, 0.625, 0.2172], ["Ge", 0.625, 0.375, 0.2172], ["Ge", 0.875, 0.125, 0.2172], ["Ge", 0.625, 0.875, 0.2172], ["Ge", 0.875, 0.625, 0.2172], ["Ge", 0.0, 0.25, 0.1738], ["Ge", 0.25, 0.0, 0.1738], ["Ge", 0.0, 0.75, 0.1738], ["Ge", 0.25, 0.5, 0.1738], ["Ge", 0.5, 0.25, 0.1738], ["Ge", 0.75, 0.0, 0.1738], ["Ge", 0.5, 0.75, 0.1738], ["Ge", 0.75, 0.5, 0.1738], ["Ge", 0.125, 0.125, 0.1303], ["Ge", 0.375, 0.375, 0.1303], ["Ge", 0.125, 0.625, 0.1303], ["Ge", 0.375, 0.875, 0.1303], ["Ge", 0.625, 0.125, 0.1303], ["Ge", 0.875, 0.375, 0.1303], ["Ge", 0.625, 0.625, 0.1303], ["Ge", 0.875, 0.875, 0.1303], ["Ge", 0.0013, 0.9993, 0.0863], ["Ge", 0.2487, 0.251, 0.0881], ["Ge", 0.0005, 0.4996, 0.087], ["Ge", 0.2463, 0.7533, 0.0853], ["Ge", 0.4959, 0.005, 0.0869], ["Ge", 0.7491, 0.2508, 0.0855], ["Ge", 0.5018, 0.4991, 0.0873], ["Ge", 0.7485, 0.7513, 0.0892], ["Ge", 0.1237, 0.3716, 0.0444], ["Ge", 0.3699, 0.1304, 0.0431], ["Ge", 0.1253, 0.881, 0.0389], ["Ge", 0.3743, 0.6228, 0.0449], ["Ge", 0.6225, 0.3759, 0.0411], ["Ge", 0.8774, 0.1254, 0.0431], ["Ge", 0.6284, 0.882, 0.0472], ["Ge", 0.8712, 0.6261, 0.0463], ["Ge", 0.0181, 0.2327, 0.9994], ["Ge", 0.2333, 0.0316, 0.9962], ["Ge", 0.963, 0.7746, 0.0038], ["Ge", 0.2632, 0.4821, 0.0029], ["Ge", 0.4703, 0.2747, 0.9989], ["Ge", 0.7605, 0.9891, 0.0016], ["Ge", 0.5215, 0.7387, 0.0081], ["Ge", 0.7363, 0.5211, 0.0008], ["O", 0.694, 0.0473, 0.9582], ["O", 0.7168, 0.2884, 0.5852], ["O", 0.1079, 0.7163, 0.5526], ["O", 0.3889, 0.7142, 0.5928], ["O", 0.1923, 0.1175, 0.621], ["O", 0.8747, 0.3894, 0.4547], ["Al", 0.1521, 0.4257, 0.7039], ["Al", 0.158, 0.1056, 0.5677], ["La", 0.662, 0.1635, 0.8181], ["O", 0.5191, 0.2233, 0.9513], ["O", 0.3757, 0.968, 0.7878], ["O", 0.0699, 0.5428, 0.4721], ["O", 0.8002, 0.744, 0.4837], ["Al", 0.465, 0.7099, 0.5471], ["O", 0.7847, 0.0372, 0.5163], ["La", 0.0133, 0.493, 0.9274], ["O", 0.2805, 0.3103, 0.4671], ["Al", 0.3655, 0.524, 0.8685], ["O", 0.1079, 0.8997, 0.9175], ["Al", 0.1702, 0.6036, 0.7708], ["O", 0.3677, 0.5654, 0.8174], ["O", 0.5207, 0.1411, 0.8691], ["Al", 0.1515, 0.4005, 0.8421], ["O", 0.8632, 0.3549, 0.7939], ["O", 0.1294, 0.1387, 0.9778], ["La", 0.5157, 0.9827, 0.915], ["O", 0.1054, 0.53, 0.814], ["O", 0.9821, 0.7584, 0.8114], ["La", 0.718, 0.8388, 0.543], ["O", 0.2368, 0.4939, 0.741], ["La", 0.3945, 0.0005, 0.5427], ["O", 0.9348, 0.891, 0.5591], ["O", 0.283, 0.7302, 0.6639], ["O", 0.7795, 0.485, 0.9509], ["O", 0.8617, 0.88, 0.984], ["O", 0.4009, 0.6432, 0.8992], ["Al", 0.3068, 0.0423, 0.647], ["O", 0.8914, 0.3598, 0.6446], ["Al", 0.7071, 0.1404, 0.7017], ["O", 0.3135, 0.984, 0.9539], ["La", 0.3611, 0.2577, 0.8958], ["O", 0.7996, 0.0459, 0.5983], ["Al", 0.9486, 0.4681, 0.6758], ["O", 0.2551, 0.3112, 0.818], ["Al", 0.944, 0.2782, 0.7558], ["O", 0.8018, 0.9891, 0.8123], ["La", 0.6477, 0.4308, 0.5352], ["O", 0.0617, 0.8171, 0.6275], ["O", 0.4693, 0.3911, 0.5565], ["La", 0.7519, 0.7711, 0.822], ["La", 0.8999, 0.001, 0.7459], ["Al", 0.3455, 0.2571, 0.6949], ["O", 0.376, 0.9419, 0.6146], ["O", 0.9951, 0.9235, 0.4735], ["O", 0.6604, 0.4028, 0.6738], ["O", 0.6183, 0.1518, 0.7467], ["O", 0.4962, 0.4528, 0.4787], ["La", 0.2213, 0.1119, 0.7918], ["O", 0.8514, 0.5685, 0.6952], ["O", 0.5859, 0.8144, 0.7733], ["Al", 0.0792, 0.8536, 0.5758], ["Al", 0.4023, 0.8008, 0.6394], ["O", 0.2373, 0.1178, 0.8763], ["O", 0.5948, 0.8341, 0.8754], ["Al", 0.6157, 0.4484, 0.8465], ["O", 0.1888, 0.5574, 0.9642], ["O", 0.6256, 0.631, 0.9883], ["Al", 0.7446, 0.3778, 0.6288], ["O", 0.1966, 0.2894, 0.6842], ["La", 0.9322, 0.0222, 0.864], ["La", 0.0115, 0.7328, 0.4935], ["La", 0.1954, 0.6224, 0.6116], ["O", 0.792, 0.6355, 0.7676], ["Al", 0.8943, 0.0436, 0.5546], ["Al", 0.0018, 0.7882, 0.9105], ["La", 0.2732, 0.7527, 0.936], ["O", 0.0915, 0.9345, 0.7585], ["O", 0.6368, 0.6006, 0.8465], ["O", 0.5976, 0.6348, 0.5553], ["Al", 0.2126, 0.969, 0.8836], ["O", 0.377, 0.8945, 0.4644], ["O", 0.2776, 0.9847, 0.695], ["La", 0.3083, 0.4493, 0.5129], ["O", 0.8392, 0.2109, 0.7222], ["Al", 0.68, 0.1461, 0.6014], ["La", 0.7263, 0.4439, 0.7436], ["La", 0.4199, 0.788, 0.8183], ["La", 0.3589, 0.3026, 0.6039], ["O", 0.7391, 0.3747, 0.868], ["Al", 0.5307, 0.4863, 0.6791], ["O", 0.4079, 0.3935, 0.6788], ["O", 0.2386, 0.4467, 0.5799], ["O", 0.5487, 0.5389, 0.73], ["O", 0.5836, 0.108, 0.5592], ["O", 0.3618, 0.2138, 0.7453], ["La", 0.6401, 0.7406, 0.7105], ["O", 0.947, 0.3007, 0.9581], ["O", 0.7209, 0.7668, 0.6114], ["O", 0.1791, 0.9564, 0.5555], ["O", 0.2241, 0.7405, 0.7887], ["O", 0.0926, 0.5074, 0.6627], ["O", 0.4803, 0.7941, 0.9596], ["La", 0.406, 0.4103, 0.7725], ["O", 0.0235, 0.167, 0.7778], ["O", 0.8811, 0.8051, 0.7123], ["Al", 0.0154, 0.6341, 0.8404], ["O", 0.4871, 0.4249, 0.8763], ["O", 0.5998, 0.3726, 0.8001], ["La", 0.1375, 0.838, 0.6961], ["O", 0.5229, 0.848, 0.5351], ["O", 0.6619, 0.173, 0.6527], ["O", 0.1353, 0.1162, 0.451], ["O", 0.9909, 0.0197, 0.6787], ["O", 0.9896, 0.7045, 0.9564], ["O", 0.5, 0.8435, 0.6795], ["O", 0.6999, 0.2531, 0.4865], ["O", 0.4023, 0.1577, 0.6598], ["O", 0.3743, 0.6656, 0.5056], ["La", 0.6033, 0.6626, 0.9116], ["O", 0.1308, 0.946, 0.8377], ["La", 0.8573, 0.8905, 0.6449], ["Al", 0.1098, 0.8404, 0.7992], ["O", 0.3379, 0.8777, 0.8822], ["O", 0.2845, 0.1788, 0.5503], ["Al", 0.8781, 0.4068, 0.8443], ["O", 0.5447, 0.0572, 0.4793], ["O", 0.0593, 0.6527, 0.7376], ["O", 0.8769, 0.837, 0.8857], ["O", 0.3594, 0.3752, 0.9787], ["O", 0.2385, 0.445, 0.8849], ["O", 0.7369, 0.5082, 0.5998], ["Al", 0.9083, 0.6671, 0.7332], ["Al", 0.6559, 0.1183, 0.5103], ["O", 0.0154, 0.3602, 0.8659], ["O", 0.7918, 0.1503, 0.8794], ["O", 0.7339, 0.9857, 0.7], ["O", 0.086, 0.6735, 0.8867], ["Al", 0.6493, 0.6305, 0.6076], ["O", 0.8949, 0.5563, 0.8589], ["O", 0.5534, 0.612, 0.6491], ["La", 0.0193, 0.1922, 0.6507], ["La", 0.4712, 0.0044, 0.728], ["La", 0.7331, 0.2585, 0.9302], ["O", 0.6341, 0.6153, 0.4482], ["O", 0.0087, 0.1389, 0.5675], ["O", 0.0049, 0.3838, 0.7211]]}, "definitions": "The barrier for holes is the channel's valence edge less the insulator's, and that for electrons is the insulator's conduction edge less the channel's. By our own rule, the glass's valence edge passes over one filled level for every 20 anions, which in oxides usually puts it 0.2 to 0.7 eV under the highest, and with nitrogen can put it further. Its conduction edge passes over up to as many empty levels that are spread over fewer than ten atoms.", "run_times": ["r²SCAN and HSE06 on the channel's crystal in our DFT code (8 atoms): 44 s on 16 vCPUs (Intel Xeon).", "melt, quench and vibrations of the glass with PET-MAD, 6 runs (105 atoms): 854 to 948 s each on 4 vCPUs (Intel Xeon).", "r²SCAN relaxation of the glass in our DFT code, 6 runs (105 atoms): 147 to 746 s each on 16 vCPUs (AMD EPYC, Intel Xeon).", "levels of the glass in our DFT code, once with HSE06 and twice with dielectric-dependent PBE0, 6 runs (105 atoms): 318 to 396 s each on 16 vCPUs (AMD EPYC, Intel Xeon).", "melt and quench of the insulator on the channel with PET-MAD, 10 runs (234 atoms): 1,223 to 1,320 s each on 16 vCPUs (AMD EPYC).", "r²SCAN relaxation of the stack in our DFT code, 10 runs (234 atoms): 222 to 521 s each on 16 vCPUs (AMD EPYC, Intel Xeon)."]}